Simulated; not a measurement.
{"formula": "Sr2MgPt4As3", "space_group": "P-4m2", "property": "electric field gradients and quadrupole couplings", "method": {"name": "r²SCAN", "program": "dft", "known_error": "In our tests on 74 crystals, 83 quadrupole couplings of various elements lay typically 10% from the measured ones, and within 25% four times in five, though small ones can be far off."}, "notes": ["Spin–orbit coupling is left out, which can move the gradients at and beside Pt. In our tests it moved some heavy elements' by next to nothing, and Bi's in Bi₂Se₃ by over half."], "caution": "Some of these results are doubtful; see the notes after them.", "structure": {"cell": {"a": 4.375, "c": 10.471}, "sites": [["Sr", "2g", 0, 0.5, 0.258], ["Mg", "1a", 0, 0, 0], ["Pt", "1c", 0.5, 0.5, 0.5], ["Pt", "1d", 0, 0, 0.5], ["Pt", "2g", 0, 0.5, 0.8649], ["As", "1b", 0.5, 0.5, 0], ["As", "2g", 0, 0.5, 0.628]], "relaxed_in": "r²SCAN", "starting_structure": "a calculated one from the Alexandria database"}, "values": {"sites": null}, "ground_state": {"method": "r²SCAN", "program": "dft", "energy_above_hull_meV_per_atom": 123, "magnetic_order": "none"}, "notes_on_the_results": {"notes": ["The gradients are for atoms at rest. Vzz is the tensor's principal value of largest size, in 10²¹ V/m², and η its asymmetry. C_Q is the size of eQVzz/h, for ⁷⁵As, which has spin 3/2 and Q = +311 mb (Stone, IAEA, INDC(NDS)-0833, 2021). A site's number counts its element's sites in the structure's order. None is given as a value, since a gradient at As didn't settle.", "The gradient at As1 didn't settle, since its Vzz of about +0.01 changes by 0.05 on a coarser mesh of k-points.", "At As2, Vzz = ±0.71 and η = 0.98, so ⁷⁵As has C_Q = 5.31 MHz and its NQR line at 3.05 MHz.", "By Löwdin's projections, As2's p orbital along the axis of Vzz holds 1.22 electrons, and the two across it 1.19 each on average. These counts move charge from anions to cations, so they compare only between sites with like neighbours, and to about 0.03 electron. In our tests an imbalance of under 0.2 electron followed the gradient poorly.", "Vzz at other sites: Sr +1.35, Mg +0.29, Pt1 +4.50, Pt2 +4.06, Pt3 +28.5. Vzz at Pt is unsure, since it's what is left of large parts that cancel, on which our codes have disagreed.", "At another element's site that isn't called unsure, a coarser mesh of k-points may change the gradient by up to a quarter, or by 0.04 × 10²¹ V/m² where it is small."]}, "run_times": {"this_property": ["r²SCAN single point with electric field gradients, 2 runs (10 atoms): 28 s (968 k-points) and 43 s (1,960 k-points) on 16 vCPUs (Intel Xeon).", "r²SCAN single point (10 atoms, 432 k-points): 76 s on 4 vCPUs (Intel Xeon).", "Together these used 24 vCPU-minutes."]}}